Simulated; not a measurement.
{"formula": "La2IrIn", "space_group": "Cmcm", "property": "Bader charges", "method": {"name": "r²SCAN, with Bader's analysis of the density", "program": "our DFT code", "known_error": "In our tests on over 100 crystals, our DFT code's and VASP's mean charges of an element differed by 0.01 e in the median, and by about 0.3 e at most, in perchlorates, where our DFT code's match a calculation with all the electrons."}, "notes": ["A Bader charge is not an oxidation state: in a salt it's usually smaller, and in an alloy it also counts how the atoms share the space.", "Our own script averages the atoms' charges, and gives any maximum of the density on a bond between two like atoms of a non-metal or metalloid to those atoms.", "Electrons between the atoms, as in an electride, count as an atom's unless the density has a maximum there.", "The values leave out spin–orbit coupling."], "values": {"mean_charges_e": {"La": 1.31, "Ir": -1.88, "In": -0.75}, "mean_basin_volumes_Å3": {"La": 24.7, "Ir": 31.8, "In": 35.0}}, "structure": {"cell": {"a": 4.112, "b": 15.382, "c": 7.357}, "sites": [["La", "8f", 0, 0.1443, -0.0015], ["Ir", "4c", 0, 0.6867, 0.25], ["In", "4c", 0, 0.5021, 0.25]], "relaxed_in": "r²SCAN", "starting_structure": "a calculated one from the Alexandria database"}, "ground_state": {"method": "r²SCAN", "program": "our DFT code", "energy_above_hull_meV_per_atom": 3, "magnetic_order": "none"}, "run_times": {"this_property": ["Our DFT code, r²SCAN single point with Bader charges (8 atoms, 384 k-points): 35 s on 4 vCPUs (AMD EPYC)."]}}